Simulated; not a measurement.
{"formula": "Rb2TlCo2F7", "space_group": "Imm2", "property": "relaxed structure and formation energy", "method": {"name": "r²SCAN+U (U = 2.3 eV on Co)", "program": "our DFT code", "known_error": "On oxides and halides with a U in our tests, it missed measured formation enthalpies by 0.03 eV per atom and volumes by 1% on average. Its competing phases and elements may have used any of our builds. Put on one zero, their energies agreed within 0.13 meV per atom in nine of ten, but about one magnetic run in fifty ended in another state."}, "notes": ["A learned potential took the relaxation's first steps, and DFT finished it. No distortion of lower symmetry was looked for, except any that an order of spins or orbitals brings, so the crystal may be unstable against one.", "The values with spin–orbit coupling rest on a further run, with no atom moved and the spins started along c. All the others leave it out. In our tests on six compounds, our DFT code and VASP differed by 0.01 eV per atom on average in the coupling's effect on the formation energy.", "The hull is built from a list of measured and predicted phases of these elements, in the same method. Most of those were relaxed by a learned potential and then loosely by DFT, which in a few left the potential's cell as it was.", "The energies of the metals with a U, and of O₂, F₂ and Cl₂, each have a shift that is fitted to measured formation enthalpies.", "In our tests on fluorides of Cr and Co, the method favoured the metal's higher valence by about 0.2 eV per metal atom, which bears on the energy above the hull.", "A label such as F1 counts that element's sites, in the structure's order.", "The formation energy is relative to bcc Rb, hcp Tl, Co's fitted energy and F₂'s fitted energy.", "Our list of phases has no other structure of this formula, so none was compared.", "Its gap is called direct or indirect in the zone of the magnetic cell, which is twice as large as the crystal's primitive cell and folds its bands.", "In our tests on five chlorides and bromides, the gap in r²SCAN with a U was up to 1.5 eV too narrow. We have tested no fluoride, whose gap may be several eV too narrow.", "r²SCAN+U can choose the wrong magnetic order, or give one to a crystal that really has none.", "With a U, an order of the d orbitals can distort a crystal far more than it really does."], "caution": "Some of these results are doubtful; see the notes after them.", "structure": {"cell": {"a": 4.136, "b": 21.992, "c": 4.137}, "sites": [["Rb", "4d", 0, 0.1851, 0], ["Tl", "2a", 0, 0, 0.0062], ["Co", "4d", 0, 0.4059, 0.0018], ["F", "2b", 0, 0.5, 0.997], ["F", "4d", 0, 0.0945, 0.5008], ["F", "4d", 0, 0.3137, 0.004], ["F", "4d", 0, 0.4054, 0.5016]], "relaxed_in": "r²SCAN+U (U = 2.3 eV on Co)", "before_relaxation": {"source": "a calculated one from the Alexandria database", "space_group": "I4/mmm", "cell": {"a": 4.205, "c": 22.274}, "sites": [["Rb", "4e", 0, 0, 0.1851], ["Tl", "2a", 0, 0, 0], ["Co", "4e", 0, 0, 0.4057], ["F", "2b", 0, 0, 0.5], ["F", "4e", 0, 0, 0.3139], ["F", "8g", 0, 0.5, 0.0947]]}}, "values": {"formation_energy_eV_per_atom": -2.531, "energy_above_hull_meV_per_atom": 18, "band_gap_eV": 3.94, "gap_is_direct": false, "least_direct_gap_eV": 3.96, "density_g_per_cm3": 5.53, "volume_Å3_per_atom": 15.68, "magnetic_order": "antiferromagnetic", "kind_of_order_is_decided_in_this_method": true, "net_moment_μB_per_formula_unit": 0.0, "formation_energy_with_spin_orbit_eV_per_atom": -2.514, "band_gap_with_spin_orbit_eV": 3.92, "dimensions_of_bonding": 3, "is_polar": false, "nearest_neighbours_Å": {"Co–F": 2.03, "Rb–F": 2.83, "Tl–F": 2.9}, "neighbours": {"Rb": "9 F at 2.83 to 2.94 Å", "Tl": "12 F at 2.90 to 2.95 Å [TlF₁₂ cuboctahedron]", "Co": "6 F (1 at 2.03 and 5 at 2.07 Å) [CoF₆ octahedron]", "F1": "2 Co at 2.07 Å (179° apart) and 4 Tl (2 at 2.90 and 2 at 2.95 Å)", "F2 and F4": "2 Co at 2.07 Å (179° apart), 2 Rb at 2.87 Å and 2 Tl at 2.92 to 2.95 Å", "F3": "1 Co at 2.03 Å and 5 Rb (1 at 2.83, 2 at 2.91 and 2 at 2.94 Å)"}, "shortest_distances_of_other_pairs_Å": {"Rb–Co": 3.54, "Tl–Co": 3.57}, "lowest_mixture_of_other_formulas": [{"formula": "RbCoF3", "space_group": "Pm-3m", "share_of_atoms": 0.833, "formation_energy_eV_per_atom": -2.68, "structure_is_by_analogy": true}, {"formula": "TlF", "space_group": "Pbcm", "share_of_atoms": 0.167, "formation_energy_eV_per_atom": -1.893, "structure_is_from": "the Materials Project"}], "energy_above_that_mixture_meV_per_atom": 18}, "notes_on_the_results": {"notes": ["The crystal's structure is within 0.1 Å of space group I4/mmm.", "The crystal's relaxation began in space group I4/mmm with 12 atoms in the primitive cell, and didn't keep that symmetry.", "Through its 12 F, Tl shares faces with 4 Tl and 8 Co, and corners with 4 Tl. Through its 6 F, Co shares faces with 4 Tl, and corners with 5 Co (Co–F–Co 179°). That count leaves out Rb.", "Occupations of the d shells' natural orbitals, out of 1 for each spin, with U = 2.3 eV on Co: Co, majority 1.00 × 4, 0.99 and minority 1.00 × 2, 0.09, 0.08, 0.03.", "The electrons with a U may settle in several states, and this is the lowest that a search found in this cell. The orbitals with a U have less symmetry than the starting structure, and the atoms were free to follow."]}, "run_times": {"relaxation_and_ground_state": ["The learned potential PET-OMat, first guess at the structure, which DFT may not use (12 atoms): 8 s on 4 vCPUs (AMD EPYC).", "Our DFT code, r²SCAN+U single point (12 atoms, 49 k-points, spin-polarised): 28 s on 4 vCPUs (Intel Xeon).", "Our DFT code, r²SCAN+U search for the lowest filling of the orbitals, 3 runs (spin-polarised, light settings): from 57 s (24 atoms, 9 k-points) to 4.6 min (12 atoms, 20 k-points) on 4 vCPUs (Intel Xeon), summing to 9.3 min.", "Our DFT code, r²SCAN+U single point, 9 runs (12 atoms): from 13 s (60 k-points, light settings) to 64 s (60 k-points, spin-polarised) on 4 vCPUs (Intel Xeon), summing to 5.6 min.", "Our DFT code, r²SCAN+U single point, 10 runs (24 atoms, spin-polarised, light settings): from 14 s (30 k-points) to 26 s (36 k-points) on 16 vCPUs, summing to 3.5 min.", "Our DFT code, r²SCAN+U relaxation (12 atoms, 49 k-points, spin-polarised, 5 steps): 43 s on 4 vCPUs (Intel Xeon).", "Our DFT code, r²SCAN+U relaxation, 4 runs (spin-polarised): from 20 s (12 atoms, 60 k-points, 4 steps) to 2.5 min (24 atoms, 112 k-points, 4 steps) on 16 vCPUs (Intel Xeon), summing to 3.9 min.", "Our DFT code, r²SCAN+U single point with band energies, 3 runs (24 atoms, spin-polarised): from 35 s (24 k-points, bands at 8 k-points) to 2.0 min (112 k-points, bands at 65 k-points) on 16 vCPUs (Intel Xeon), summing to 4.7 min.", "Our DFT code, r²SCAN+U+SOC single point with band energies (24 atoms, 24 k-points, bands at 8 k-points): 65 s on 16 vCPUs (Intel Xeon).", "Together these used 4.6 vCPU-hours."]}}